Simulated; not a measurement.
{"formula": "C4H4O4N2", "space_group": "P2_1/c", "property": "electronic permittivity and Born charges", "method": {"name": "HSE06 perturbation theory, with the ions held, on the structure from r²SCAN+rVV10", "program": "dft", "known_error": "In our tests of HSE06 on 19 crystals without moments, the electronic permittivity was typically 2% from the measured one, and at worst 35% too low, but no tested crystal was molecular or hydrogen-bonded."}, "notes": ["The indices and the reflectance, at normal incidence, hold well below the gap and above the vibrations, and the polarisability is by Clausius and Mossotti's relation. A single permittivity is a mean over directions, and the single index and the reflectance follow from the mean electronic permittivity. The principal indices are listed lowest first, and the birefringence is their spread.", "Tensors have x along a and y in the plane of a and b, and a Born tensor is that of the atom at its site's listed position, with a row for each direction of the field. An element's sites are numbered in the structure's order.", "The structure's stability wasn't tested in HSE06.", "The remaining notes are on the crystal's structure and ground state.", "In a crystal of molecules, the gap in r²SCAN+rVV10 was typically 35 to 45% narrower than by G₀W₀ in our tests."], "caution": "The crystal's structure or ground state is in some doubt; see the notes after the results.", "structure": {"cell": {"a": 3.586, "b": 10.123, "c": 7.745, "beta": 100.23}, "sites": [["C", "4e", 0.0485, 0.0562, 0.0557], ["C", "4e", 0.2857, 0.0441, 0.2096], ["H", "4e", 0.0684, 0.6524, 0.4856], ["H", "4e", 0.4195, 0.5456, 0.7653], ["O", "4e", 0.2448, 0.2338, 0.771], ["O", "4e", 0.3595, 0.6436, 0.0535], ["N", "4e", 0.3939, 0.1592, 0.3155]], "relaxed_in": "r²SCAN+rVV10", "starting_structure": "a measured one from the Crystallography Open Database"}, "values": {"electronic_permittivity": 3.1, "refractive_index": 1.76, "principal_refractive_indices": [1.45, 1.701, 2.077], "birefringence": 0.627, "reflectance_below_the_gap": 0.076, "electronic_polarisability_Å3_per_formula_unit": 13.6, "electronic_permittivity_tensor": [[2.69, 0, 0.98], [0, 2.89, 0], [0.98, 0, 3.73]], "born_charges_e": [{"site": "C1", "mean": 0.16, "tensor": [[0.09, 0.05, 0.17], [0.14, 0.03, 0.21], [0.17, 0.08, 0.38]]}, {"site": "C2", "mean": -0.4, "tensor": [[-0.17, -0.33, -0.33], [-0.25, -0.3, -0.58], [-0.24, -0.66, -0.72]]}, {"site": "H1", "mean": 0.22, "tensor": [[0.23, 0.09, -0.01], [0.03, 0.23, 0.11], [0.03, 0.17, 0.19]]}, {"site": "H2", "mean": 0.23, "tensor": [[0.22, 0.12, -0.02], [0.06, 0.24, 0.01], [-0.06, 0.26, 0.24]]}, {"site": "O1", "mean": -0.99, "tensor": [[-0.64, -0.23, -0.22], [-0.27, -1.66, 0.02], [-0.27, 0.2, -0.68]]}, {"site": "O2", "mean": -1.07, "tensor": [[-0.91, 0.04, -0.85], [-0.11, -0.72, 0.05], [-0.67, 0.21, -1.59]]}, {"site": "N", "mean": 1.85, "tensor": [[1.19, 0.05, 1.27], [-0.3, 2.18, 0.37], [1.04, 0.96, 2.19]]}]}, "ground_state": {"method": "r²SCAN+rVV10", "program": "dft", "energy_above_hull_meV_per_atom": 704, "magnetic_order": "none"}, "notes_on_the_results": {"notes": ["The remaining notes are on the crystal's structure and ground state.", "Its volume ends 10% smaller and its cell's a ends 6% shorter than in the measured structure from which it began. The calculation leaves out thermal and zero-point expansion."]}, "run_times": {"this_property": ["HSE06 single point (28 atoms, 20 k-points): 10 s on 16 vCPUs (AMD EPYC).", "HSE06 DFPT permittivity and Born charges with their ground state (28 atoms, 20 k-points, further k-points of its own for the field's response): 62 s on 16 vCPUs (Intel Xeon).", "Together these used 19 vCPU-minutes."]}}